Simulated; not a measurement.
{"material": "amorphous B₂Ca₂O₅ on monolayer WSe₂", "family": "amorphous insulators on monolayer channels", "design": {"channel": "WSe2", "host": "B", "guest": "Ca", "share": 0.5, "nitrogen": 0}, "what": "one periodic stack of amorphous B₂Ca₂O₅ and monolayer WSe₂, with two interfaces", "formula": "Ca32W12B32H8O84Se24", "method": "A stack is periodic, with one perfect trigonal prismatic sheet of 12 formula units between the two faces of a film of the insulator. The film was melted and quenched alone by the learned potential PET-MAD, with every mass set to 25 u, and four hydrogens on each face, which extra anions balance (two H₂O in an oxide). Restraints kept it within 21 Å, the anions apart, and each hydrogen on an anion near its face. That potential, with D3's dispersion, laid the sheet on the film and set the stack's height. Then r²SCAN+rVV10 relaxed its atoms for up to about eight steps at Γ, and r²SCAN at one other k-point lined up the sheet and the film's middle by the potentials at their atoms. The insulator's edges are medians over 6 cells of the glass alone, which PET-MAD quenched and r²SCAN relaxed. They are from PBE0 with 1/ε∞ of exact exchange, in one snapshot of PET-MAD's zero-point and 300 K vibrations. The sheet is cut from the 2H crystal, as r²SCAN+rVV10 relaxes that. Its edges are the free sheet's in HSE06, each moved as spin–orbit coupling moves r²SCAN's. The code is our DFT code, but for the crystal, the spin–orbit shifts and the glass's ε∞, which are VASP's.", "check_against_measurements": {"summary": "This method failed its check, against 20 barriers for holes by photoemission on MoS₂ and WS₂ of one or more layers. A change of insulator was 1.31 eV off (root mean square), where 0.5 was allowed and predicting no change gives 1.28. The values were 1.0 eV off, and the worst, one each of TiO₂ and ZnO, 2.5 eV. Three changes of channel on silica were 0.95 eV off, against 0.57. Six conduction edges by internal photoemission were from 0.4 eV too low to 1.4 eV too high. These figures are from before hydrogen was tethered to the anions in the melt. The channel's gap, which the barrier for electrons subtracts, is unchecked, as are the density, the permittivity and the bonds.", "properties": {}}, "caveats": ["The barriers rest on the dipoles of the film's faces, which the potential and the assumed amount of hydrogen set, and the standard errors leave that out. The potential feels no long-range field, and nothing keeps a film unpolarised. So a stack's barriers are for the film's middle, between faces whose own can differ by 2 eV. An insulator that is grown on a sheet may meet it quite differently, and its screening of the sheet's gap isn't included.", "A stack has a gap if r²SCAN gives it over 0.3 eV at its one k-point. The others are averaged in, and the mean is unsound if they are the majority.", "By our own rule, a cell is partly crystallised if its cations' strongest Bragg peak is over half a perfect crystal's. Glassy ones have 0.15 to 0.4 of it, and some lie between.", "The hybrid's gaps of these glasses can miss those of real films by about 2 eV either way. Silica's is 9.9 eV against a measured 8.9 (Afanas'ev and Stesmans, 2000).", "The quick quench leaves defects in some films, such as molecules of water, or silicon with under four anions."], "this_stack": {"electron_barrier_ev": 2.232, "hole_barrier_ev": 3.249, "r2scan_gap_at_one_k_point_ev": 2.278}, "mean_of_all_stacks": {"electron_barrier_ev": 2.714, "hole_barrier_ev": 2.768, "percent_with_a_gap": 100.0}, "partly_crystallised": false, "strongest_bragg_peak_of_the_cations": 0.189, "closest_pair_across_without_hydrogen": {"atoms": "Se–B", "angstrom": 2.97}, "hydrogens_on_no_anion": 0, "oxygens_with_two_or_more_hydrogens": 2, "quench_ps": 15.6, "structure_from_learned_potential": {"lattice_angstrom": [[11.424, 0.0, 0.0], [-5.712, 9.894, 0.0], [0.0, 0.0, 26.354]], "sites_fractional": [["W", 0.1582, 0.6747, 0.0645], ["Se", 0.8259, 0.3425, 0.0025], ["Se", 0.8263, 0.3429, 0.1289], ["W", 0.3254, 0.0086, 0.0651], ["Se", 0.9913, 0.6757, 0.0022], ["Se", 0.9929, 0.6756, 0.1286], ["W", 0.1591, 0.176, 0.0652], ["Se", 0.8247, 0.8424, 0.0029], ["Se", 0.8247, 0.8415, 0.1289], ["W", 0.325, 0.509, 0.0642], ["Se", 0.9924, 0.176, 0.0028], ["Se", 0.9919, 0.1751, 0.1283], ["W", 0.4913, 0.8422, 0.0646], ["Se", 0.158, 0.5083, 0.0012], ["Se", 0.1598, 0.5099, 0.128], ["W", 0.4926, 0.3434, 0.0648], ["Se", 0.1581, 0.0083, 0.0025], ["Se", 0.1592, 0.0091, 0.1286], ["W", 0.6585, 0.6749, 0.0653], ["Se", 0.3254, 0.3417, 0.0014], ["Se", 0.3257, 0.3438, 0.1274], ["W", 0.8253, 0.0088, 0.0657], ["Se", 0.4931, 0.6762, 0.0014], ["Se", 0.491, 0.6755, 0.1271], ["W", 0.6593, 0.1769, 0.0657], ["Se", 0.3253, 0.8422, 0.0013], ["Se", 0.3237, 0.8407, 0.1274], ["W", 0.8254, 0.5091, 0.0656], ["Se", 0.4928, 0.1756, 0.0021], ["Se", 0.4915, 0.1768, 0.1279], ["W", 0.9914, 0.8416, 0.0658], ["Se", 0.6599, 0.5096, 0.0019], ["Se", 0.6582, 0.5087, 0.1287], ["W", 0.9929, 0.3431, 0.0655], ["Se", 0.6597, 0.0109, 0.0029], ["Se", 0.6574, 0.0083, 0.1281], ["O", 0.8977, 0.6465, 0.4897], ["B", 0.1865, 0.0309, 0.4433], ["B", 0.08, 0.7895, 0.2967], ["Ca", 0.8228, 0.3849, 0.5787], ["B", 0.7153, 0.971, 0.3928], ["B", 0.2283, 0.6878, 0.7532], ["O", 0.4827, 0.0526, 0.8341], ["B", 0.562, 0.3923, 0.399], ["O", 0.3897, 0.0862, 0.7191], ["Ca", 0.6319, 0.1744, 0.334], ["O", 0.4681, 0.4146, 0.3753], ["O", 0.782, 0.976, 0.3492], ["Ca", 0.0991, 0.5757, 0.3582], ["Ca", 0.9239, 0.411, 0.7992], ["Ca", 0.4791, 0.846, 0.8312], ["Ca", 0.5147, 0.2312, 0.5019], ["O", 0.5388, 0.6782, 0.3433], ["Ca", 0.6279, 0.6675, 0.4244], ["O", 0.2745, 0.2475, 0.8044], ["O", 0.8808, 0.2518, 0.627], ["O", 0.1004, 0.3028, 0.2378], ["Ca", 0.6979, 0.0628, 0.4917], ["O", 0.3172, 0.5419, 0.6037], ["O", 0.5718, 0.2737, 0.7984], ["B", 0.9405, 0.7314, 0.3783], ["Ca", 0.8011, 0.4395, 0.442], ["B", 0.2811, 0.973, 0.6998], ["O", 0.2532, 0.1365, 0.342], ["O", 0.2928, 0.5462, 0.3425], ["O", 0.1822, 0.3677, 0.6921], ["O", 0.6428, 0.3528, 0.3737], ["B", 0.0739, 0.9913, 0.704], ["O", 0.8367, 0.702, 0.657], ["O", 0.0547, 0.8235, 0.3487], ["Ca", 0.2984, 0.0489, 0.801], ["O", 0.5471, 0.9055, 0.5564], ["O", 0.9155, 0.7544, 0.811], ["Ca", 0.913, 0.9202, 0.4721], ["O", 0.5981, 0.6841, 0.7199], ["O", 0.0223, 0.2366, 0.3546], ["Ca", 0.0978, 0.397, 0.6062], ["B", 0.2068, 0.298, 0.2423], ["B", 0.9474, 0.2997, 0.3629], ["O", 0.6415, 0.9052, 0.8934], ["O", 0.7242, 0.618, 0.284], ["O", 0.302, 0.1185, 0.5427], ["B", 0.3687, 0.3328, 0.7763], ["O", 0.5409, 0.396, 0.5599], ["Ca", 0.7554, 0.846, 0.671], ["Ca", 0.0306, 0.3466, 0.4841], ["O", 0.4578, 0.347, 0.6452], ["O", 0.9404, 0.8152, 0.8957], ["O", 0.1319, 0.0977, 0.6723], ["Ca", 0.2429, 0.326, 0.3826], ["O", 0.1405, 0.2756, 0.5448], ["Ca", 0.8162, 0.5014, 0.3026], ["O", 0.6893, 0.4698, 0.6338], ["O", 0.1488, 0.9439, 0.4862], ["B", 0.4159, 0.6339, 0.3626], ["B", 0.5686, 0.6818, 0.7666], ["O", 0.1078, 0.4107, 0.8464], ["O", 0.7259, 0.9099, 0.4372], ["O", 0.5858, 0.4213, 0.4501], ["O", 0.2488, 0.587, 0.7237], ["O", 0.9133, 0.6019, 0.3819], ["B", 0.1774, 0.0364, 0.5275], ["O", 0.8678, 0.3063, 0.324], ["Ca", 0.2661, 0.7111, 0.6303], ["O", 0.5333, 0.6796, 0.8113], ["Ca", 0.3083, 0.1334, 0.6277], ["B", 0.7948, 0.6027, 0.6246], ["O", 0.0128, 0.4038, 0.7222], ["O", 0.0615, 0.0351, 0.5449], ["O", 0.4987, 0.8142, 0.642], ["Ca", 0.3695, 0.464, 0.5362], ["O", 0.463, 0.9874, 0.4944], ["O", 0.1137, 0.0885, 0.4311], ["O", 0.783, 0.7464, 0.53], ["O", 0.9287, 0.9726, 0.2679], ["Ca", 0.6035, 0.3227, 0.7114], ["O", 0.7298, 0.2727, 0.5044], ["O", 0.7231, 0.195, 0.8149], ["O", 0.8936, 0.058, 0.895], ["O", 0.4188, 0.684, 0.4135], ["O", 0.2872, 0.649, 0.8689], ["Ca", 0.9605, 0.7126, 0.7294], ["B", 0.5583, 0.0147, 0.2393], ["O", 0.8483, 0.4691, 0.7212], ["Ca", 0.1111, 0.6864, 0.5087], ["O", 0.5894, 0.2973, 0.2693], ["O", 0.6453, 0.7812, 0.5876], ["B", 0.2002, 0.5308, 0.8581], ["Ca", 0.4085, 0.9066, 0.4147], ["O", 0.3996, 0.0407, 0.3431], ["Ca", 0.0542, 0.1698, 0.8368], ["O", 0.8526, 0.6115, 0.5766], ["B", 0.2908, 0.6055, 0.4382], ["B", 0.1512, 0.4542, 0.7138], ["O", 0.0299, 0.4825, 0.5411], ["O", 0.4457, 0.9969, 0.2261], ["O", 0.4546, 0.6231, 0.2486], ["B", 0.6524, 0.7245, 0.5413], ["O", 0.3055, 0.8102, 0.5513], ["O", 0.3132, 0.2913, 0.2492], ["B", 0.7574, 0.104, 0.7899], ["O", 0.1024, 0.6471, 0.7697], ["B", 0.7669, 0.9805, 0.8941], ["O", 0.1297, 0.8936, 0.2645], ["Ca", 0.8996, 0.1524, 0.2771], ["B", 0.3178, 0.0806, 0.3652], ["O", 0.3018, 0.0504, 0.4188], ["O", 0.3413, 0.8103, 0.7566], ["B", 0.9579, 0.4787, 0.6966], ["Ca", 0.0042, 0.0021, 0.3511], ["O", 0.9232, 0.1161, 0.5118], ["O", 0.8957, 0.1616, 0.7835], ["O", 0.5529, 0.6598, 0.509], ["O", 0.2145, 0.668, 0.4364], ["Ca", 0.9728, 0.163, 0.7023], ["Ca", 0.322, 0.084, 0.2634], ["B", 0.5548, 0.8306, 0.5967], ["O", 0.0246, 0.5498, 0.6551], ["Ca", 0.5285, 0.9727, 0.7035], ["Ca", 0.4063, 0.5146, 0.6755], ["Ca", 0.5179, 0.4624, 0.2907], ["O", 0.7727, 0.4783, 0.8375], ["Ca", 0.7086, 0.7978, 0.288], ["O", 0.2564, 0.4818, 0.4569], ["B", 0.7621, 0.1606, 0.6508], ["O", 0.9618, 0.3731, 0.4064], ["B", 0.8416, 0.6636, 0.5308], ["O", 0.6691, 0.0372, 0.2587], ["O", 0.6352, 0.0321, 0.3975], ["O", 0.658, 0.1861, 0.6596], ["O", 0.0852, 0.9813, 0.8343], ["O", 0.9451, 0.9363, 0.7196], ["B", 0.5578, 0.4029, 0.6101], ["B", 0.4291, 0.8994, 0.5344], ["B", 0.0415, 0.1476, 0.5355], ["O", 0.8713, 0.7875, 0.3997], ["O", 0.0501, 0.6595, 0.29], ["O", 0.658, 0.9847, 0.7733], ["O", 0.2873, 0.9162, 0.6562], ["B", 0.9855, 0.858, 0.8467], ["O", 0.4564, 0.4129, 0.7461], ["O", 0.152, 0.932, 0.7234], ["O", 0.7556, 0.0437, 0.6691], ["B", 0.5864, 0.1697, 0.817], ["H", 0.4189, 0.6177, 0.2148], ["H", 0.9878, 0.9435, 0.253], ["H", 0.5979, 0.2899, 0.2332], ["H", 0.3852, 0.6098, 0.2734], ["H", 0.6835, 0.3988, 0.8219], ["H", 0.8538, 0.6687, 0.8273], ["H", 0.754, 0.4791, 0.8731], ["H", 0.9798, 0.8907, 0.9187]]}, "structure_after_r2scan": {"lattice_angstrom": [[11.424, 0.0, 0.0], [-5.712, 9.894, 0.0], [0.0, 0.0, 26.354]], "sites_fractional": [["W", 0.1108, 0.6993, 0.0672], ["Se", 0.7789, 0.3675, 0.0042], ["Se", 0.7781, 0.3664, 0.131], ["W", 0.2781, 0.0322, 0.0672], ["Se", 0.9441, 0.6988, 0.0042], ["Se", 0.9454, 0.6996, 0.1316], ["W", 0.1113, 0.2003, 0.0676], ["Se", 0.7786, 0.8652, 0.0038], ["Se", 0.7776, 0.8662, 0.1306], ["W", 0.2781, 0.5338, 0.0667], ["Se", 0.9459, 0.2017, 0.004], ["Se", 0.9435, 0.1986, 0.1307], ["W", 0.4443, 0.8668, 0.0665], ["Se", 0.1107, 0.5328, 0.0036], ["Se", 0.1121, 0.5334, 0.1308], ["W", 0.4452, 0.3663, 0.0671], ["Se", 0.1112, 0.0332, 0.0045], ["Se", 0.1119, 0.0332, 0.1309], ["W", 0.6113, 0.6994, 0.0671], ["Se", 0.2781, 0.3663, 0.0037], ["Se", 0.2792, 0.3683, 0.1298], ["W", 0.779, 0.033, 0.0664], ["Se", 0.4453, 0.7002, 0.0032], ["Se", 0.4446, 0.7006, 0.1301], ["W", 0.6118, 0.2001, 0.067], ["Se", 0.277, 0.8658, 0.0033], ["Se", 0.2771, 0.865, 0.1302], ["W", 0.7784, 0.5337, 0.0679], ["Se", 0.4448, 0.1994, 0.0037], ["Se", 0.445, 0.1991, 0.1305], ["W", 0.9446, 0.8653, 0.0677], ["Se", 0.6121, 0.533, 0.0039], ["Se", 0.6108, 0.533, 0.131], ["W", 0.9452, 0.3667, 0.0677], ["Se", 0.6117, 0.0342, 0.0033], ["Se", 0.6131, 0.0332, 0.129], ["O", 0.9055, 0.6608, 0.4983], ["B", 0.1954, 0.0117, 0.4412], ["B", 0.084, 0.7591, 0.2913], ["Ca", 0.8119, 0.3698, 0.5728], ["B", 0.7239, 0.9418, 0.3937], ["B", 0.246, 0.7011, 0.7526], ["O", 0.4981, 0.0641, 0.8315], ["B", 0.5785, 0.3657, 0.3971], ["O", 0.4134, 0.1063, 0.719], ["Ca", 0.644, 0.1469, 0.334], ["O", 0.4659, 0.3516, 0.3737], ["O", 0.7818, 0.94, 0.3489], ["Ca", 0.1187, 0.553, 0.3572], ["Ca", 0.9425, 0.4235, 0.7979], ["Ca", 0.4938, 0.8587, 0.8319], ["Ca", 0.534, 0.2164, 0.4975], ["O", 0.5574, 0.6326, 0.3506], ["Ca", 0.6508, 0.6468, 0.4311], ["O", 0.2662, 0.2506, 0.786], ["O", 0.8927, 0.2626, 0.6269], ["O", 0.1111, 0.2665, 0.2374], ["Ca", 0.7071, 0.0379, 0.4908], ["O", 0.3176, 0.5701, 0.5982], ["O", 0.578, 0.2887, 0.8008], ["B", 0.9586, 0.7143, 0.3775], ["Ca", 0.8224, 0.4281, 0.4426], ["B", 0.3022, 0.0058, 0.6959], ["O", 0.25, 0.0985, 0.3371], ["O", 0.3119, 0.5191, 0.3457], ["O", 0.2014, 0.3889, 0.6862], ["O", 0.6685, 0.3337, 0.3742], ["B", 0.0904, 0.0086, 0.7056], ["O", 0.8506, 0.7092, 0.6623], ["O", 0.0516, 0.7994, 0.3403], ["Ca", 0.3149, 0.066, 0.7997], ["O", 0.5432, 0.8834, 0.5552], ["O", 0.942, 0.7697, 0.8143], ["Ca", 0.9281, 0.8977, 0.4769], ["O", 0.6043, 0.6958, 0.7205], ["O", 0.0285, 0.2032, 0.3517], ["Ca", 0.1024, 0.4194, 0.604], ["B", 0.2193, 0.2642, 0.2388], ["B", 0.9606, 0.2735, 0.3602], ["O", 0.6536, 0.9267, 0.8954], ["O", 0.7331, 0.5812, 0.2851], ["O", 0.3219, 0.1319, 0.5313], ["B", 0.361, 0.3299, 0.7568], ["O", 0.6007, 0.3638, 0.5629], ["Ca", 0.7722, 0.8574, 0.6746], ["Ca", 0.0292, 0.3244, 0.4847], ["O", 0.44, 0.3812, 0.6162], ["O", 0.9465, 0.8382, 0.8973], ["O", 0.1427, 0.1145, 0.6735], ["Ca", 0.2466, 0.2896, 0.3818], ["O", 0.1425, 0.2662, 0.5535], ["Ca", 0.8312, 0.4709, 0.3035], ["O", 0.6666, 0.4898, 0.642], ["O", 0.1601, 0.9332, 0.4864], ["B", 0.435, 0.6006, 0.3678], ["B", 0.5733, 0.6902, 0.7672], ["O", 0.1247, 0.4233, 0.8437], ["O", 0.7441, 0.889, 0.4389], ["O", 0.6106, 0.4166, 0.4464], ["O", 0.2679, 0.6018, 0.7236], ["O", 0.9452, 0.5907, 0.386], ["B", 0.1959, 0.0357, 0.5238], ["O", 0.8791, 0.2791, 0.3221], ["Ca", 0.2695, 0.7399, 0.6308], ["O", 0.5386, 0.6841, 0.8122], ["Ca", 0.2944, 0.1563, 0.6156], ["B", 0.7931, 0.6042, 0.6319], ["O", 0.0316, 0.4194, 0.7204], ["O", 0.0858, 0.0307, 0.549], ["O", 0.4968, 0.8229, 0.6445], ["Ca", 0.3654, 0.4624, 0.5405], ["O", 0.4753, 0.9768, 0.4915], ["O", 0.1275, 0.0756, 0.4304], ["O", 0.801, 0.7578, 0.5473], ["O", 0.9305, 0.939, 0.2678], ["Ca", 0.6244, 0.3332, 0.714], ["O", 0.7481, 0.2506, 0.4982], ["O", 0.7334, 0.2113, 0.8063], ["O", 0.9063, 0.0768, 0.8928], ["O", 0.4356, 0.6554, 0.4172], ["O", 0.2993, 0.6636, 0.8662], ["Ca", 0.9835, 0.7327, 0.7316], ["B", 0.5607, 0.9852, 0.2397], ["O", 0.8653, 0.484, 0.7203], ["Ca", 0.1186, 0.6813, 0.5031], ["O", 0.6007, 0.2638, 0.2692], ["O", 0.6317, 0.7607, 0.5965], ["B", 0.2153, 0.5444, 0.8551], ["Ca", 0.418, 0.885, 0.413], ["O", 0.4075, 0.0146, 0.3402], ["Ca", 0.0676, 0.1824, 0.8343], ["O", 0.8487, 0.5968, 0.5848], ["B", 0.3039, 0.5859, 0.4399], ["B", 0.1704, 0.4715, 0.711], ["O", 0.0202, 0.474, 0.5333], ["O", 0.4441, 0.9554, 0.2265], ["O", 0.4598, 0.5902, 0.2545], ["B", 0.6623, 0.7142, 0.5516], ["O", 0.3055, 0.8147, 0.549], ["O", 0.3283, 0.261, 0.2427], ["B", 0.7715, 0.117, 0.7872], ["O", 0.1199, 0.6584, 0.7698], ["B", 0.7794, 0.0001, 0.8938], ["O", 0.1343, 0.8575, 0.2566], ["Ca", 0.906, 0.1224, 0.2738], ["B", 0.3187, 0.0478, 0.3608], ["O", 0.2981, 0.0129, 0.414], ["O", 0.357, 0.8253, 0.7551], ["B", 0.9765, 0.4961, 0.6962], ["Ca", 0.0042, 0.9758, 0.3515], ["O", 0.9358, 0.0971, 0.5146], ["O", 0.9101, 0.1779, 0.7816], ["O", 0.5746, 0.6358, 0.5171], ["O", 0.2348, 0.6558, 0.4347], ["Ca", 0.9921, 0.1834, 0.7001], ["Ca", 0.3245, 0.0497, 0.2598], ["B", 0.5466, 0.8181, 0.5994], ["O", 0.0467, 0.5721, 0.656], ["Ca", 0.5447, 0.9858, 0.705], ["Ca", 0.4252, 0.5476, 0.6661], ["Ca", 0.527, 0.4228, 0.2906], ["O", 0.7919, 0.4893, 0.8382], ["Ca", 0.7149, 0.759, 0.2904], ["O", 0.2605, 0.4633, 0.4612], ["B", 0.7762, 0.1713, 0.6516], ["O", 0.9833, 0.3518, 0.4032], ["B", 0.852, 0.6675, 0.5419], ["O", 0.675, 0.0182, 0.2586], ["O", 0.6434, 0.0022, 0.3987], ["O", 0.674, 0.1985, 0.6618], ["O", 0.1051, 0.9987, 0.8369], ["O", 0.9621, 0.9492, 0.7222], ["B", 0.5672, 0.4084, 0.6041], ["B", 0.4324, 0.8909, 0.5324], ["B", 0.0524, 0.1371, 0.5405], ["O", 0.8927, 0.7699, 0.4022], ["O", 0.0603, 0.6296, 0.2893], ["O", 0.6749, 0.992, 0.7744], ["O", 0.2995, 0.9569, 0.6493], ["B", 0.0034, 0.8763, 0.8495], ["O", 0.4573, 0.4049, 0.7281], ["O", 0.1747, 0.9558, 0.7233], ["O", 0.7702, 0.0541, 0.6694], ["B", 0.5974, 0.1841, 0.8147], ["H", 0.4173, 0.5887, 0.2226], ["H", 0.9907, 0.9121, 0.2522], ["H", 0.6162, 0.2608, 0.2334], ["H", 0.3922, 0.57, 0.2814], ["H", 0.6996, 0.4142, 0.8243], ["H", 0.8749, 0.6856, 0.83], ["H", 0.7782, 0.4944, 0.8741], ["H", 0.9809, 0.9161, 0.9192]]}, "definitions": "The barrier for holes is the channel's valence edge less the insulator's, and that for electrons is the insulator's conduction edge less the channel's. By our own rule, the glass's valence edge passes over one filled level for every 20 anions, which in oxides usually puts it 0.2 to 0.7 eV under the highest, and with nitrogen can put it further. Its conduction edge passes over up to as many empty levels that are spread over fewer than ten atoms.", "run_times": ["r²SCAN and HSE06 on the channel in our DFT code, 2 runs (3 to 12 atoms): 24 to 45 s each on 16 vCPUs (AMD EPYC, Intel Xeon).", "melt, quench and vibrations of the glass with PET-MAD, 6 runs (126 atoms): 2,785 to 2,914 s each on 4 vCPUs (AMD EPYC).", "r²SCAN relaxation of the glass in our DFT code, 6 runs (126 atoms): 351 to 1,269 s each on 16 vCPUs (AMD EPYC).", "levels of the glass in our DFT code, once with HSE06 and twice with dielectric-dependent PBE0, 6 runs (126 atoms): 346 to 601 s each on 16 vCPUs (AMD EPYC, Intel Xeon).", "melt and quench of the film with PET-MAD, 16 runs (156 atoms): 1,121 to 3,226 s each on 4 vCPUs (AMD EPYC, Intel Xeon).", "relaxation of the sheet on the film with PET-MAD and D3, 16 runs (192 atoms): 488 to 885 s each on 4 vCPUs (AMD EPYC).", "r²SCAN+rVV10 relaxation of the stack in our DFT code, 16 runs (192 atoms): 88 to 141 s each on 16 vCPUs (AMD EPYC)."]}